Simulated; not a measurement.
{"formula": "TlSbBr4", "space_group": "C2/c", "property": "spin–orbit splittings at the band edges", "method": {"name": "r²SCAN with spin–orbit coupling", "program": "dft", "known_error": "In our tests on 11 semiconductors with no atom heavier than tellurium, r²SCAN's split-off energies were typically 5% under the measured ones (in Carrier and Wei, arXiv:cond-mat/0403409), while its gaps are usually too narrow, and its spin splittings have had only one test against measurement (Sakano et al., arXiv:1205.3005)."}, "notes": ["The bands, and so the gap, were made self-consistent with spin–orbit coupling, with no atom moved.", "The crystal has an inversion, which with time reversal keeps every level twofold, so no band's spins are split.", "Coordinates of k are in the reciprocal axes of the conventional cell.", "The remaining notes are on the crystal's structure and ground state.", "Without spin–orbit coupling, the gap in r²SCAN+rVV10 of a halide of Tl or Pb is typically about 10% too narrow."], "caution": "The crystal's structure or ground state is in some doubt; see the notes after the results.", "structure": {"cell": {"a": 9.394, "b": 14.56, "c": 6.664, "beta": 117.62}, "sites": [["Tl", "4e", 0, 0.1131, 0.25], ["Sb", "4e", 0, 0.4352, 0.25], ["Br", "8f", 0.2793, 0.4272, 0.1964], ["Br", "8f", 0.1115, 0.318, 0.5721]], "relaxed_in": "r²SCAN+rVV10", "starting_structure": "a calculated one from the Alexandria database"}, "values": {"r²SCAN_gap_without_the_coupling_eV": 2.49, "r²SCAN_gap_with_the_coupling_eV": 2.38, "valence_top_at": "near k = (0.56, 0.02, −0.08)", "conduction_bottom_at": "near k = (0.43, 0.99, −0.22)", "valence_spin_splitting_meV": 0, "valence_spin_splitting_coefficient_α_eV_Å": 0, "conduction_spin_splitting_meV": 0, "conduction_spin_splitting_coefficient_α_eV_Å": 0}, "ground_state": {"method": "r²SCAN+rVV10", "program": "dft", "energy_above_hull_meV_per_atom": 26, "magnetic_order": "none"}, "notes_on_the_results": {"notes": ["Without the coupling, neither edge is a threefold level that lies clear of the other bands, so no split-off energy is given.", "The remaining notes are on the crystal's structure and ground state.", "The crystal's relaxation moved far from the starting structure."]}, "run_times": {"this_property": ["r²SCAN single point, 2 runs (12 atoms): 6 s (24 k-points) and 14 s (96 k-points) on 4 vCPUs (AMD EPYC).", "r²SCAN single point with band energies, 3 runs (12 atoms, 24 k-points): from 8 s (bands at 44 k-points) to 10 s (bands at 85 k-points) on 16 vCPUs, summing to 27 s.", "r²SCAN+SOC single point with band energies (12 atoms, 24 k-points, with a search for the band edges over many further k-points): 22 s on 16 vCPUs (Intel Xeon).", "Together these used 14 vCPU-minutes."]}}